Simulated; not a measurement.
{"formula": "W3MoSe2S6", "space_group": "P3m1", "property": "infrared spectrum", "method": {"name": "r²SCAN+rVV10, from the harmonic vibrations at Γ and the Born charges, with the response to a field in r²SCAN", "program": "dft", "known_error": "In our tests of r²SCAN on 200 measured infrared and Raman lines of 41 crystals, half of the frequencies were within 1.6% and nine in ten within 7%, soft ones worst, but no intensity was compared with a measurement."}, "notes": ["By symmetry, the optical modes are 11A1 + 11E, seen in both Raman and infrared spectra.", "Only a few kinds of bond are examined in naming a mode's motion, so it may also stretch others.", "The lines are at their harmonic, transverse frequencies. Stability away from Γ wasn't calculated. Intensities are areas, averaged over directions and for a mole of the formula as it's written. A relative one has the largest as 100. Brackets give the direction of the field that is absorbed. Only the main shares of the kinetic energy are given.", "The values leave out spin–orbit coupling.", "The remaining notes are on the crystal's structure and ground state.", "With spin–orbit coupling a gap in r²SCAN+rVV10 is usually too narrow, so it needn't be nearer the real one than the gap without."], "caution": "Some of these results are doubtful; see the notes after them.", "structure": {"cell": {"a": 3.202, "c": 25.288}, "sites": [["W", "1a", 0, 0, 0], ["W", "1a", 0, 0, 0.4993], ["W", "1b", "1/3", "2/3", 0.7454], ["Mo", "1b", "1/3", "2/3", 0.2539], ["Se", "1b", "1/3", "2/3", 0.0673], ["Se", "1b", "1/3", "2/3", 0.9327], ["S", "1a", 0, 0, 0.1927], ["S", "1a", 0, 0, 0.315], ["S", "1a", 0, 0, 0.684], ["S", "1a", 0, 0, 0.8068], ["S", "1b", "1/3", "2/3", 0.438], ["S", "1b", "1/3", "2/3", 0.5607]], "relaxed_in": "r²SCAN+rVV10", "starting_structure": "a calculated one from the Alexandria database"}, "values": {"infrared_active_lines": 22, "strongest_line_cm-1": 379, "its_intensity_km_per_mol": 35.3, "total_intensity_km_per_mol": 95.6, "highest_polar_longitudinal_frequency_cm-1": 468, "lines": [{"frequency_cm-1": 16, "symmetry": "E (⊥ c)", "relative_intensity": 0, "raman_active": true, "kinetic_energy": "W 64%, Se 23%"}, {"frequency_cm-1": 19, "symmetry": "E (⊥ c)", "relative_intensity": 0, "raman_active": true, "kinetic_energy": "W 51%, S 30%, Mo 18%"}, {"frequency_cm-1": 26, "symmetry": "E (⊥ c)", "relative_intensity": 0, "raman_active": true, "kinetic_energy": "Mo 32%, W 32%, S 30%"}, {"frequency_cm-1": 28, "symmetry": "A1 (∥ c)", "relative_intensity": 0, "raman_active": true, "kinetic_energy": "W 64%, Se 24%"}, {"frequency_cm-1": 34, "symmetry": "A1 (∥ c)", "relative_intensity": 0, "raman_active": true, "kinetic_energy": "W 52%, S 29%, Mo 19%"}, {"frequency_cm-1": 46, "symmetry": "A1 (∥ c)", "relative_intensity": 0, "raman_active": true, "kinetic_energy": "W 33%, Mo 32%, S 29%"}, {"frequency_cm-1": 178, "symmetry": "E (⊥ c)", "relative_intensity": 0, "raman_active": true, "kinetic_energy": "Se 100%"}, {"frequency_cm-1": 253, "symmetry": "E (⊥ c)", "relative_intensity": 90, "raman_active": true, "kinetic_energy": "Se 54%, W 46%"}, {"frequency_cm-1": 255, "symmetry": "A1 (∥ c)", "relative_intensity": 0, "raman_active": true, "kinetic_energy": "Se 100%"}, {"frequency_cm-1": 283, "symmetry": "E (⊥ c)", "relative_intensity": 0, "raman_active": true, "kinetic_energy": "S 100%", "motion": "stretches Mo–S"}, {"frequency_cm-1": 293, "symmetry": "E (⊥ c)", "relative_intensity": 0, "raman_active": true, "kinetic_energy": "S 100%", "motion": "stretches W–S"}, {"frequency_cm-1": 294, "symmetry": "E (⊥ c)", "relative_intensity": 0, "raman_active": true, "kinetic_energy": "S 100%", "motion": "stretches W–S"}, {"frequency_cm-1": 317, "symmetry": "A1 (∥ c)", "relative_intensity": 7, "raman_active": true, "kinetic_energy": "Se 54%, W 46%"}, {"frequency_cm-1": 351, "symmetry": "E (⊥ c)", "relative_intensity": 33, "raman_active": true, "kinetic_energy": "S 74%, W 26%", "motion": "stretches W–S"}, {"frequency_cm-1": 351, "symmetry": "E (⊥ c)", "relative_intensity": 2, "raman_active": true, "kinetic_energy": "S 74%, W 26%", "motion": "stretches W–S"}, {"frequency_cm-1": 379, "symmetry": "E (⊥ c)", "relative_intensity": 100, "raman_active": true, "kinetic_energy": "S 60%, Mo 40%", "motion": "stretches Mo–S"}, {"frequency_cm-1": 411, "symmetry": "A1 (∥ c)", "relative_intensity": 0, "raman_active": true, "kinetic_energy": "S 100%", "motion": "stretches Mo–S"}, {"frequency_cm-1": 420, "symmetry": "A1 (∥ c)", "relative_intensity": 0, "raman_active": true, "kinetic_energy": "S 100%", "motion": "stretches W–S"}, {"frequency_cm-1": 423, "symmetry": "A1 (∥ c)", "relative_intensity": 0, "raman_active": true, "kinetic_energy": "S 100%", "motion": "stretches W–S"}, {"frequency_cm-1": 434, "symmetry": "A1 (∥ c)", "relative_intensity": 18, "raman_active": true, "kinetic_energy": "S 75%, W 25%", "motion": "stretches W–S"}, {"frequency_cm-1": 436, "symmetry": "A1 (∥ c)", "relative_intensity": 0, "raman_active": true, "kinetic_energy": "S 75%, W 25%", "motion": "stretches W–S"}, {"frequency_cm-1": 467, "symmetry": "A1 (∥ c)", "relative_intensity": 21, "raman_active": true, "kinetic_energy": "S 61%, Mo 39%", "motion": "stretches Mo–S"}]}, "ground_state": {"method": "r²SCAN+rVV10", "program": "dft", "energy_above_hull_meV_per_atom": 26, "magnetic_order": "none"}, "notes_on_the_results": {"notes": ["The second strongest line, at 253 cm⁻¹, is 90% as strong as the strongest, so a small error could make them change places.", "The Born charges, as means over directions and each element's atoms, are −0.57 for W, −0.73 for Mo, 0.46 for Se and 0.25 for S. A line's dipole needn't follow from the mean Born charges, since their principal values run from −1.18 to −0.37 for W.", "The lowest vibration at Γ, at 16 cm⁻¹, is too near zero to tell whether the crystal would distort.", "The remaining notes are on the crystal's structure and ground state.", "At its size, the gap in r²SCAN+rVV10 is typically 20 to 40% too narrow, by our tests, and can be under half the real one."]}, "run_times": {"this_property": ["r²SCAN+rVV10 finite-difference Γ-point phonons with their ground state (12 atoms, 144 k-points): 2.2 min on 16 vCPUs (Intel Xeon).", "r²SCAN DFPT permittivity and Born charges with their ground state (12 atoms, 144 k-points, further k-points of its own for the field's response): 23 s on 16 vCPUs (AMD EPYC).", "Together these used 42 vCPU-minutes."]}}